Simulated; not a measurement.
{"material": "amorphous Nb₀.₈Si₀.₂O₂.₄ on 4H-SiC", "family": "amorphous insulators on GaN and silicon carbide", "design": {"channel": "4H-SiC", "host": "Nb", "guest": "Si", "share": 0.2, "nitrogen": 0}, "what": "one cell of amorphous Nb₀.₈Si₀.₂O₂.₄", "formula": "Nb24O72Si6", "method": "Quenched from the melt with the learned potential PET-MAD, which also gave the vibrations, and relaxed with its cell in r²SCAN (our DFT code). The gap with vibrations is from one snapshot, so its difference from the gap at rest is noisy. A gap is at Γ. It passes over one filled level for every 20 anions, and up to as many empty ones that are spread over fewer than ten atoms. Our DFT code is version 0.2.0, and VASP is version 6.6.1, in our patched build r10. PET-MAD gives forces in two ways, as the gradient of its energy and by a quicker direct prediction, which needn't agree with it. This cell was quenched with the gradient, and the glasses in the method's own check against measurements with the direct forces. The optical permittivity is from r²SCAN in VASP.", "check_against_measurements": {"summary": "Barriers for holes were compared with 18 photoemission values from three groups, mostly of simple oxides on GaN. A change of insulator within one group's values was 0.63 eV off, against 1.03 eV for predicting no change, but among the metal oxides alone it was hardly better than predicting no change. Barriers for electrons failed the same check (1.6 eV off, no better than no change), and oxynitrides, the interface's own dipole and the other properties are unchecked.", "properties": {"barrier for holes": {"bar": "missed, with an error in a change of 0.63 eV, where 0.5 was allowed and predicting no change gives 1.03", "least_change_taken_as_resolved": "0.65 eV"}}, "failed": {"barrier for electrons": "an error in a change of 1.63 eV, against a bar of 0.50 and 1.60 for predicting no change"}}, "known_limit": "Against 12 measured cases on GaN and SiC, ten of this method's conduction edges were within about 0.8 eV, as often high as low. MgO's was about 3 eV too low, and that of an oxide of Al and Ti 1.5 eV too high. So a change in the barrier for electrons between insulators was no better than predicting none.", "caveats": ["By our own rule, a cell is partly crystallised if its cations' strongest Bragg peak is over half a perfect crystal's. Glassy ones have 0.15 to 0.4 of it, and some lie between.", "The hybrid's gaps of these glasses can miss those of real films by about 2 eV either way. Silica's is 9.9 eV against a measured 8.9 (Afanas'ev and Stesmans, 2000), and MgO's barriers on GaN are 2.3 eV for holes and 0.1 for electrons, against a measured 1.2 and 2.8 (Supardan and colleagues, 2019)."], "quench_ps": 13.8, "partly_crystallised": false, "density_g_cm3": 3.521, "optical_permittivity_zz": 3.767, "gap_ev": {"r2scan": 3.462, "hse06": 4.495, "dielectric_dependent_pbe0": 5.4, "dielectric_dependent_pbe0_with_vibrations": 4.909}, "cations": {"Nb": {"anions_around": 5.333, "median_bond_angstrom": 1.938}, "Si": {"anions_around": 4.0, "median_bond_angstrom": 1.624}}, "largest_force_left_ev_angstrom": 0.037, "structure_from_learned_potential": {"lattice_angstrom": [[11.929, 0.0, 0.0], [0.0, 11.929, 0.0], [0.0, 0.0, 11.929]], "sites_fractional": [["Nb", 0.4249, 0.8084, 0.4802], ["Nb", 0.7809, 0.9375, 0.0733], ["O", 0.0094, 0.742, 0.0622], ["O", 0.9338, 0.8329, 0.3049], ["Si", 0.7701, 0.6424, 0.5076], ["O", 0.4155, 0.352, 0.9398], ["O", 0.8576, 0.2709, 0.3036], ["Nb", 0.073, 0.8638, 0.1555], ["O", 0.4183, 0.5707, 0.9749], ["O", 0.6096, 0.2257, 0.8714], ["Nb", 0.5834, 0.3411, 0.2095], ["O", 0.3869, 0.5469, 0.2017], ["O", 0.5517, 0.4484, 0.325], ["O", 0.5404, 0.8847, 0.812], ["Si", 0.1907, 0.7077, 0.3612], ["Nb", 0.9251, 0.3311, 0.7678], ["O", 0.2019, 0.992, 0.6747], ["O", 0.1603, 0.7531, 0.2378], ["O", 0.4505, 0.9084, 0.3821], ["O", 0.69, 0.295, 0.0874], ["Nb", 0.673, 0.4056, 0.5848], ["O", 0.7965, 0.0931, 0.0159], ["O", 0.8945, 0.0528, 0.3484], ["O", 0.0549, 0.8204, 0.64], ["O", 0.7418, 0.9067, 0.2195], ["O", 0.2631, 0.7895, 0.4373], ["O", 0.3513, 0.3946, 0.4258], ["O", 0.2637, 0.4224, 0.6491], ["Nb", 0.0847, 0.4147, 0.9858], ["O", 0.9715, 0.033, 0.687], ["Si", 0.033, 0.064, 0.3479], ["Nb", 0.5072, 0.3289, 0.8174], ["O", 0.8147, 0.9133, 0.7631], ["Nb", 0.757, 0.161, 0.3945], ["Si", 0.5399, 0.9422, 0.6892], ["O", 0.232, 0.8394, 0.8555], ["O", 0.1837, 0.4743, 0.8639], ["O", 0.0935, 0.4846, 0.5517], ["O", 0.9379, 0.7238, 0.8196], ["Si", 0.2861, 0.9103, 0.9601], ["Nb", 0.9952, 0.3221, 0.2605], ["O", 0.9416, 0.944, 0.1036], ["O", 0.0992, 0.3826, 0.3821], ["O", 0.991, 0.4722, 0.7419], ["Nb", 0.1492, 0.5088, 0.7178], ["O", 0.4103, 0.868, 0.9914], ["O", 0.4262, 0.0183, 0.6833], ["O", 0.6944, 0.3016, 0.4774], ["O", 0.6664, 0.5581, 0.534], ["O", 0.1843, 0.6568, 0.7091], ["Nb", 0.2162, 0.3695, 0.5024], ["O", 0.1835, 0.1819, 0.7441], ["Nb", 0.9051, 0.6803, 0.9609], ["Nb", 0.2043, 0.8215, 0.701], ["O", 0.7636, 0.5883, 0.9697], ["O", 0.3023, 0.0382, 0.9084], ["Nb", 0.607, 0.5718, 0.9696], ["O", 0.0407, 0.305, 0.8807], ["O", 0.8332, 0.3448, 0.9105], ["Nb", 0.3791, 0.4571, 0.0629], ["O", 0.6453, 0.0301, 0.6787], ["O", 0.337, 0.8118, 0.6335], ["O", 0.0676, 0.1853, 0.2972], ["O", 0.7479, 0.7408, 0.4177], ["O", 0.8163, 0.6948, 0.6243], ["O", 0.2, 0.2245, 0.5303], ["O", 0.6961, 0.024, 0.3984], ["Nb", 0.8124, 0.8859, 0.3693], ["O", 0.4429, 0.3176, 0.1606], ["Nb", 0.8988, 0.8227, 0.6693], ["O", 0.8066, 0.8025, 0.9993], ["O", 0.8502, 0.9025, 0.5395], ["O", 0.997, 0.2499, 0.655], ["O", 0.5426, 0.8519, 0.5888], ["O", 0.9898, 0.5331, 0.9853], ["O", 0.0965, 0.975, 0.2698], ["O", 0.4613, 0.6572, 0.423], ["O", 0.0182, 0.3245, 0.1072], ["O", 0.2466, 0.5819, 0.3683], ["O", 0.5775, 0.7269, 0.9602], ["Nb", 0.4085, 0.5284, 0.3514], ["Nb", 0.8012, 0.0616, 0.6827], ["Nb", 0.7447, 0.229, 0.9597], ["O", 0.817, 0.1738, 0.7885], ["O", 0.2228, 0.432, 0.0718], ["O", 0.5414, 0.3709, 0.659], ["O", 0.6357, 0.219, 0.2921], ["O", 0.6258, 0.9367, 0.0112], ["O", 0.8689, 0.5522, 0.4709], ["O", 0.8124, 0.1426, 0.5485], ["Nb", 0.014, 0.5346, 0.416], ["Nb", 0.3129, 0.0982, 0.7635], ["O", 0.4009, 0.2287, 0.7553], ["O", 0.065, 0.6803, 0.4161], ["Nb", 0.0892, 0.1122, 0.6264], ["O", 0.7884, 0.3859, 0.6834], ["Si", 0.5394, 0.857, 0.9448], ["O", 0.5773, 0.4837, 0.0961], ["O", 0.5851, 0.4748, 0.8481], ["O", 0.9676, 0.4874, 0.2732], ["O", 0.0695, 0.0568, 0.4785], ["O", 0.1941, 0.908, 0.059]]}, "structure_after_r2scan": {"lattice_angstrom": [[11.758, -0.029, 0.021], [-0.029, 11.806, 0.219], [0.021, 0.219, 12.066]], "sites_fractional": [["Nb", 0.4285, 0.8132, 0.4798], ["Nb", 0.7792, 0.941, 0.0718], ["O", 0.0075, 0.7405, 0.0647], ["O", 0.9336, 0.8256, 0.2942], ["Si", 0.7731, 0.6352, 0.5095], ["O", 0.4198, 0.3589, 0.9546], ["O", 0.859, 0.2747, 0.3122], ["Nb", 0.07, 0.8606, 0.1606], ["O", 0.4175, 0.5798, 0.9733], ["O", 0.6061, 0.225, 0.8785], ["Nb", 0.5842, 0.3463, 0.2123], ["O", 0.3872, 0.5579, 0.2037], ["O", 0.5623, 0.4575, 0.3225], ["O", 0.5261, 0.8992, 0.8104], ["Si", 0.1938, 0.7059, 0.3649], ["Nb", 0.9248, 0.3237, 0.7705], ["O", 0.1939, 0.99, 0.682], ["O", 0.1623, 0.7479, 0.2406], ["O", 0.458, 0.9141, 0.3805], ["O", 0.687, 0.3012, 0.0882], ["Nb", 0.6687, 0.3965, 0.5855], ["O", 0.8012, 0.1008, 0.0266], ["O", 0.8944, 0.05, 0.3427], ["O", 0.0612, 0.8136, 0.6348], ["O", 0.7364, 0.9037, 0.2153], ["O", 0.2681, 0.791, 0.4337], ["O", 0.3634, 0.3931, 0.4238], ["O", 0.2759, 0.4181, 0.6417], ["Nb", 0.0855, 0.4125, 0.9822], ["O", 0.9642, 0.0128, 0.6828], ["Si", 0.0346, 0.0633, 0.3449], ["Nb", 0.5037, 0.3339, 0.8281], ["O", 0.7939, 0.9069, 0.7427], ["Nb", 0.755, 0.1558, 0.3971], ["Si", 0.5317, 0.9568, 0.6866], ["O", 0.2322, 0.8328, 0.8599], ["O", 0.1932, 0.448, 0.8565], ["O", 0.0996, 0.4765, 0.5518], ["O", 0.9419, 0.7384, 0.8181], ["Si", 0.2824, 0.9063, 0.9612], ["Nb", 0.9965, 0.3255, 0.2609], ["O", 0.9414, 0.9437, 0.1042], ["O", 0.1006, 0.3794, 0.3834], ["O", 0.9979, 0.4626, 0.7378], ["Nb", 0.1592, 0.4979, 0.7142], ["O", 0.409, 0.8673, 0.9959], ["O", 0.4169, 0.0338, 0.6722], ["O", 0.6842, 0.2895, 0.4825], ["O", 0.6648, 0.5532, 0.5378], ["O", 0.1932, 0.6483, 0.7165], ["Nb", 0.2245, 0.3668, 0.4984], ["O", 0.1758, 0.1838, 0.7378], ["Nb", 0.9071, 0.6878, 0.9577], ["Nb", 0.2046, 0.8152, 0.7062], ["O", 0.7669, 0.5925, 0.9707], ["O", 0.2952, 0.036, 0.907], ["Nb", 0.6079, 0.5781, 0.9668], ["O", 0.0343, 0.2952, 0.886], ["O", 0.8259, 0.3522, 0.9047], ["Nb", 0.3787, 0.4677, 0.0687], ["O", 0.6371, 0.0488, 0.681], ["O", 0.3344, 0.8167, 0.6311], ["O", 0.0716, 0.1864, 0.2918], ["O", 0.748, 0.733, 0.4157], ["O", 0.8239, 0.6892, 0.6211], ["O", 0.2033, 0.2202, 0.5312], ["O", 0.6953, 0.0161, 0.3988], ["Nb", 0.8129, 0.879, 0.3627], ["O", 0.4389, 0.3264, 0.1726], ["Nb", 0.9008, 0.8247, 0.6603], ["O", 0.8089, 0.8116, 0.9917], ["O", 0.8641, 0.8887, 0.5206], ["O", 0.9874, 0.2357, 0.657], ["O", 0.541, 0.866, 0.5904], ["O", 0.9988, 0.5369, 0.9685], ["O", 0.0982, 0.9717, 0.2722], ["O", 0.4668, 0.6621, 0.4238], ["O", 0.0099, 0.3319, 0.1071], ["O", 0.2496, 0.5782, 0.3767], ["O", 0.5815, 0.735, 0.952], ["Nb", 0.4174, 0.534, 0.3514], ["Nb", 0.7972, 0.0656, 0.6894], ["Nb", 0.742, 0.2341, 0.9645], ["O", 0.8187, 0.1683, 0.8008], ["O", 0.2195, 0.4397, 0.0719], ["O", 0.539, 0.3673, 0.6678], ["O", 0.6354, 0.2197, 0.2938], ["O", 0.6248, 0.9457, 0.0035], ["O", 0.8698, 0.5421, 0.4727], ["O", 0.8146, 0.1342, 0.5475], ["Nb", 0.0177, 0.5309, 0.4174], ["Nb", 0.3061, 0.1015, 0.7644], ["O", 0.3907, 0.2348, 0.7778], ["O", 0.0666, 0.6796, 0.4218], ["Nb", 0.0845, 0.1053, 0.6236], ["O", 0.7878, 0.3773, 0.6802], ["Si", 0.5366, 0.865, 0.9411], ["O", 0.5764, 0.4913, 0.096], ["O", 0.585, 0.481, 0.8497], ["O", 0.974, 0.4934, 0.2735], ["O", 0.0675, 0.0572, 0.4762], ["O", 0.191, 0.9048, 0.0606]]}, "run_times": ["r²SCAN and HSE06 on the channel's crystal in our DFT code (8 atoms): 8 s on 16 vCPUs (Intel Xeon).", "melt and quench of the insulator on the channel with PET-MAD, 10 runs (282 atoms): 1,408 to 6,523 s each on 16 vCPUs (AMD EPYC).", "r²SCAN relaxation of the stack in our DFT code, 10 runs (378 atoms): 264 to 439 s each on 16 vCPUs (AMD EPYC, Intel Xeon).", "melt, quench and vibrations of the glass with PET-MAD, on its energy's gradient, 6 runs (102 atoms): 3,851 to 4,042 s each on 4 vCPUs (AMD EPYC).", "r²SCAN relaxation of the glass in our DFT code, 6 runs (102 atoms): 176 to 1,251 s each on 16 vCPUs (AMD EPYC, Intel Xeon).", "levels of the glass in our DFT code, once with HSE06 and twice with dielectric-dependent PBE0, 6 runs (102 atoms): 224 to 452 s each on 16 vCPUs (AMD EPYC, Intel Xeon)."]}